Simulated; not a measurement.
{"formula": "Sc2O2S", "space_group": "P-3m1", "property": "Seebeck coefficient against doping and temperature", "of": {"carriers": "holes"}, "method": {"name": "Boltzmann equation at a constant relaxation time, on r²SCAN's bands with spin–orbit coupling", "program": "The DFT code and BoltzTraP2 26.3.1", "known_error": "In our only tests with gaps over 1 eV in r²SCAN, on three oxides and TiCoSb, whose gaps reach 2.2 eV, it fell short of all 14 measured coefficients, typically by a third."}, "notes": ["BoltzTraP2 interpolated the bands from 151 k-points that symmetry leaves distinct, and misses further points near the edges by about 1 meV.", "Each mass is that of one parabolic band with as many holes and the same conductivity or Seebeck coefficient.", "While one sign of carrier conducts, the coefficient depends on how the relaxation time changes with energy, and not on its length. The second set of values has scattering in proportion to the density of states, which in doped crystals missed measurements by more, nearly always falling short, and sometimes had the wrong sign.", "The highest power factor is sought among the dopings of 10¹⁷ to 10²¹ per cm³ that give the coefficient the carriers' own sign, and leave the Fermi level within 0.5 eV of the gap.", "Doping only moves the Fermi level in the static crystal's bands, which is crude at 10²¹ per cm³. Phonon drag and polarons are left out, and whether the crystal can be so doped or so heated isn't calculated.", "The remaining notes are on the crystal's structure and ground state.", "The gap in r²SCAN is typically 20 to 30% too narrow, by our tests."], "caution": "Some of these results are doubtful; see the notes after them.", "structure": {"cell": {"a": 3.531, "c": 6.257}, "sites": [["Sc", "2d", "1/3", "2/3", 0.2866], ["O", "2d", "1/3", "2/3", 0.6294], ["S", "1a", 0, 0, 0]], "relaxed_in": "r²SCAN", "starting_structure": "a calculated one from the Alexandria database"}, "values": {"net_doping_per_cm3": [1e+18, 1e+19, 1e+20, 1e+21], "seebeck_coefficient_microvolt_per_K": {"300 K": [586, 390, 209, 59], "600 K": [680, 482, 286, 103], "900 K": [722, 524, 326, 134]}, "seebeck_coefficient_with_scattering_by_density_of_states_microvolt_per_K": {"300 K": [498, 305, 145, 50], "600 K": [626, 429, 242, 87], "900 K": [684, 486, 292, 114]}, "seebeck_coefficient_by_axis_microvolt_per_K": {"a": {"300 K": [587, 391, 210, 59], "600 K": [681, 483, 287, 103], "900 K": [722, 524, 326, 134]}, "c": {"300 K": [561, 364, 182, 48], "600 K": [653, 455, 261, 92], "900 K": [703, 505, 309, 131]}}, "conductivity_over_relaxation_time_1e18_per_ohm_m_s": {"300 K": [0.028, 0.28, 2.8, 29], "600 K": [0.028, 0.28, 2.8, 28], "900 K": [0.028, 0.28, 2.7, 26]}, "conductivity_over_relaxation_time_by_axis_1e18_per_ohm_m_s": {"a": {"300 K": [0.041, 0.41, 4.1, 42], "600 K": [0.041, 0.41, 4.1, 41], "900 K": [0.04, 0.4, 4.0, 39]}, "c": {"300 K": [0.0028, 0.028, 0.26, 1.8], "600 K": [0.0022, 0.022, 0.22, 1.7], "900 K": [0.002, 0.02, 0.19, 1.7]}}, "fermi_level_below_the_valence_band_top_eV": {"300 K": [-0.1, -0.04, 0.03, 0.17], "600 K": [-0.27, -0.15, -0.02, 0.17], "900 K": [-0.46, -0.28, -0.09, 0.15]}, "conductivity_mass_in_electron_masses": {"300 K": [1.0, 1.0, 1.0, 0.99], "600 K": [1.0, 1.0, 1.0, 1.0], "900 K": [1.0, 1.0, 1.0, 1.1]}, "seebeck_mass_in_electron_masses": {"300 K": [2.0, 2.1, 2.2, 2.0], "600 K": [2.1, 2.1, 2.1, 1.9], "900 K": [2.0, 2.0, 1.9, 1.7]}, "highest_power_factor_over_relaxation_time_1e10_W_per_m_K2_s": {"300 K": 15, "600 K": 34, "900 K": 50}, "doping_at_that_power_factor_per_cm3": {"300 K": 3e+20, "600 K": 5e+20, "900 K": 7e+20}, "seebeck_coefficient_at_that_power_factor_microvolt_per_K": {"300 K": 127, "600 K": 158, "900 K": 168}, "gap_of_these_bands_eV": 2.34}, "ground_state": {"method": "r²SCAN", "program": "dft", "energy_above_hull_meV_per_atom": 7, "magnetic_order": "none"}, "notes_on_the_results": {"notes": ["The bands have a gap of 2.34 eV, against a gap of 2.37 eV without spin–orbit coupling.", "Within 0.3 eV of their top, the valence bands have maxima at A (one valley) and at A (one valley, 0.06 eV lower). Valleys with a barrier of under 15 meV between them count as one.", "The values without an axis are for grains of all orientations side by side. It can conduct under 5% as well along c as it does at best, so the coefficient there is of little use.", "The remaining notes are on the crystal's structure and ground state.", "The crystal lies 7 meV per atom above another structure of this formula, a measured one (COD 1537470) in space group P6_3/mmc."]}, "run_times": {"this_property": ["r²SCAN+SOC single point with band energies, 2 runs (5 atoms, 196 k-points): 8 s (bands at 18 k-points) and 12 s (bands at 76 k-points) on 4 vCPUs (AMD EPYC).", "r²SCAN+SOC single point with band energies (5 atoms, 196 k-points, bands at 97 k-points): 9 s on 16 vCPUs (Intel Xeon).", "BoltzTraP2, band interpolation and Boltzmann transport (5 atoms, 6 bands, 151 irreducible k-points): 7 s on 4 vCPUs (AMD EPYC).", "BoltzTraP2, band interpolation and search for valleys (5 atoms, 6 bands, 151 irreducible k-points): 4 s on 4 vCPUs (AMD EPYC).", "Together these used 4.5 vCPU-minutes."]}}